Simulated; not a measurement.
{"formula": "Cu3TaTeSe2S", "space_group": "Cm", "property": "phonon spectrum", "method": {"name": "harmonic phonons by finite displacements in r²SCAN", "program": "The DFT code for the forces and phonopy 4.13 for the interpolation, with our own scripts for the force constants and sums", "known_error": "In our tests of r²SCAN on insulators without moments, the highest optical frequency at Γ, without any longitudinal shift, was typically 1.3% from the measured one (91 crystals) and the entropy at 298 K 1.2% (62), with nine in ten within about 6 and 4%, but one soft polar mode was 30% too low."}, "notes": ["The force constants are from frozen waves at 6 distinct wavevectors, on a superlattice that is at least 11 Å across.", "The LO–TO splitting is from Born charges and ε∞ found by perturbation theory with r²SCAN.", "The optical frequencies at Γ are without the shift of the longitudinal modes.", "The sums over the modes are given whether or not the crystal survives to each temperature, and leave out anharmonicity and thermal expansion.", "An instability between the calculated wavevectors could be missed, as could a weak one to a uniform strain.", "The Debye temperature is that of a Debye spectrum with the same mean frequency, and can lie far from the usual one, which rests on the sound waves.", "The dispersion's lines are in the reciprocal axes of the conventional cell, and run from Γ up to the wave that doubles the primitive cell. A point with * is interpolated, which is least sure for the lowest branches, and can make a real mode imaginary. At ζ = 0 the longitudinal modes have their shift for that direction.", "Wavevectors q are in the reciprocal axes of the conventional cell.", "The values leave out spin–orbit coupling.", "The remaining notes are on the crystal's structure and ground state.", "r²SCAN puts Cu's and Ag's filled d levels too high, so such a compound's gap is typically 0.6 to 1.1 eV too narrow, and can close."], "structure": {"cell": {"a": 8.033, "b": 8.074, "c": 5.712, "beta": 92.48}, "sites": [["Cu", "2a", 0, 0, 0], ["Cu", "4b", 0.2443, 0.2432, 0.4933], ["Ta", "2a", 0.992, 0, 0.4983], ["Te", "2a", 0.7204, 0, 0.2189], ["Se", "4b", 0.4995, 0.2533, 0.7441], ["S", "2a", 0.2235, 0, 0.2729]], "relaxed_in": "r²SCAN", "starting_structure": "a calculated one from the Materials Project"}, "values": {"has_imaginary_modes": false, "highest_frequency_cm-1": 410, "optical_frequencies_at_gamma_cm-1": [72, 75, 78, 115, 115, 123, 133, 137, 143, 151, 156, 163, 171, 171, 179, 222, 255, 256, 271, 282, 403], "highest_longitudinal_frequency_at_gamma_cm-1": 410, "frequencies_at_zone_boundary_cm-1": {"q = (1/2, 1/2, 0)": [37, 40, 64, 70, 73, 81, 115, 118, 125, 128, 132, 139, 151, 161, 163, 168, 175, 179, 219, 256, 258, 269, 283, 404], "q = (0, 0, 1/2)": [39, 41, 67, 67, 74, 81, 117, 117, 124, 130, 132, 134, 154, 156, 166, 169, 171, 181, 222, 252, 255, 275, 280, 404], "q = (1/2, 1/2, 1/2)": [41, 59, 64, 73, 77, 81, 106, 120, 122, 130, 132, 139, 153, 163, 164, 169, 176, 179, 220, 255, 257, 272, 282, 405], "q = (1, 0, 1/2)": [41, 43, 46, 76, 83, 87, 104, 106, 127, 129, 136, 151, 160, 161, 166, 169, 178, 178, 224, 255, 257, 273, 284, 409], "q = (1, 0, 0)": [42, 60, 67, 69, 78, 81, 104, 122, 123, 129, 134, 136, 158, 161, 164, 167, 177, 179, 220, 254, 258, 272, 282, 405]}, "dispersion_cm-1": {"(ζ, 0, 0)": {"ζ = 0": [0, 0, 0, 72, 75, 78, 115, 115, 123, 133, 137, 143, 151, 156, 163, 171, 171, 179, 223, 255, 256, 271, 282, 408], "ζ = 1/4*": [18, 22, 33, 71, 76, 77, 115, 116, 123, 134, 134, 142, 152, 157, 163, 170, 172, 179, 222, 255, 256, 271, 282, 406], "ζ = 1/2*": [36, 41, 57, 68, 75, 76, 115, 119, 124, 126, 134, 140, 154, 158, 164, 168, 174, 180, 220, 255, 257, 271, 282, 405], "ζ = 3/4*": [46, 52, 67, 67, 77, 77, 109, 121, 123, 127, 134, 137, 158, 158, 166, 166, 176, 180, 220, 254, 257, 271, 282, 405], "ζ = 1": [42, 60, 67, 69, 78, 81, 104, 122, 123, 129, 134, 136, 158, 161, 164, 167, 177, 179, 220, 254, 258, 272, 282, 405]}, "(0, ζ, 0)": {"ζ = 0": [0, 0, 0, 72, 75, 78, 115, 115, 123, 133, 137, 143, 151, 156, 163, 171, 171, 179, 222, 255, 256, 271, 287, 403], "ζ = 1/4*": [21, 22, 33, 72, 74, 79, 115, 116, 124, 132, 137, 142, 151, 158, 163, 169, 173, 179, 221, 254, 257, 270, 286, 404], "ζ = 1/2*": [39, 41, 58, 67, 73, 79, 115, 118, 124, 128, 135, 139, 152, 160, 163, 169, 175, 179, 220, 254, 258, 270, 284, 404], "ζ = 3/4*": [47, 54, 66, 70, 74, 80, 109, 121, 123, 129, 134, 137, 155, 162, 163, 168, 177, 179, 220, 254, 258, 271, 283, 405], "ζ = 1": [42, 60, 67, 69, 78, 81, 104, 122, 123, 129, 134, 136, 158, 161, 164, 167, 177, 179, 220, 254, 258, 272, 282, 405]}, "(0, 0, ζ)": {"ζ = 0": [0, 0, 0, 72, 75, 78, 115, 115, 123, 133, 137, 143, 151, 156, 163, 171, 171, 179, 222, 255, 256, 273, 282, 405], "ζ = 1/8*": [13, 14, 26, 72, 74, 78, 115, 115, 124, 133, 136, 142, 152, 156, 163, 171, 171, 179, 222, 255, 255, 274, 282, 405], "ζ = 1/4*": [25, 27, 49, 72, 72, 79, 116, 116, 125, 131, 135, 139, 154, 155, 164, 170, 171, 180, 222, 254, 255, 274, 281, 404], "ζ = 3/8*": [35, 37, 65, 69, 70, 81, 117, 117, 125, 130, 133, 136, 155, 155, 165, 169, 171, 180, 222, 253, 255, 275, 280, 404], "ζ = 1/2": [39, 41, 67, 67, 74, 81, 117, 117, 124, 130, 132, 134, 154, 156, 166, 169, 171, 181, 222, 252, 255, 275, 280, 404]}}, "density_of_states": {"bin_width_cm-1": 25, "percent_of_modes": [0, 7, 12, 6, 12, 13, 19, 6, 4, 0, 12, 4, 0, 0, 0, 0, 4]}, "mean_frequency_cm-1": 159, "mean_frequency_by_element_cm-1": {"Cu": 130, "Ta": 158, "Te": 123, "Se": 163, "S": 277}, "debye_temperature_of_the_mean_frequency_K": 305, "widest_gap_cm-1": 116, "branch_groups": [{"branches": 6, "range_cm-1": [0, 87], "kinetic_energy_percent": {"Cu": 41, "Se": 21, "Te": 19, "Ta": 15}}, {"branches": 12, "range_cm-1": [104, 181], "kinetic_energy_percent": {"Cu": 51, "Se": 28, "Te": 11}}, {"branches": 1, "range_cm-1": [219, 224], "kinetic_energy_percent": {"Te": 49, "Ta": 27, "Se": 11}}, {"branches": 2, "range_cm-1": [252, 258], "kinetic_energy_percent": {"S": 80, "Cu": 12}}, {"branches": 2, "range_cm-1": [269, 287], "kinetic_energy_percent": {"Se": 58, "Ta": 30}}, {"branches": 1, "range_cm-1": [403, 410], "kinetic_energy_percent": {"S": 86, "Ta": 13}}], "zero_point_energy_meV_per_atom": 29.6, "vibrational_free_energy_meV_per_atom": {"50 K": 29, "100 K": 24, "200 K": 2, "298 K": -30, "600 K": -173, "1000 K": -421}, "vibrational_entropy_J_per_K_mol_atoms": {"50 K": 4.9, "100 K": 13.6, "200 K": 27.1, "298 K": 36.2, "600 K": 53.1, "1000 K": 65.7}, "isochoric_heat_capacity_J_per_K_mol_atoms": {"50 K": 8.5, "100 K": 16.5, "200 K": 22.0, "298 K": 23.5, "600 K": 24.6, "1000 K": 24.8}, "isochoric_specific_heat_at_298_K_J_per_g_K": 0.273, "mean_on_site_force_constant_N_per_m": {"Cu": 73, "Ta": 365, "Te": 142, "Se": 148, "S": 163}, "rms_displacement_along_one_axis_at_298_K_Å": {"Cu": 0.119, "Ta": 0.081, "Te": 0.1, "Se": 0.1, "S": 0.1}, "rms_displacement_along_one_axis_at_0_K_Å": {"Cu": 0.05, "Ta": 0.03, "Te": 0.038, "Se": 0.042, "S": 0.05}, "rms_displacement_by_axis_at_298_K_Å": {"Cu": {"a": 0.12, "b": 0.119, "c": 0.119}, "Ta": {"a": 0.081, "b": 0.08, "c": 0.08}, "Te": {"a": 0.097, "b": 0.105, "c": 0.1}, "Se": {"a": 0.106, "b": 0.095, "c": 0.099}, "S": {"a": 0.095, "b": 0.104, "c": 0.1}}}, "ground_state": {"method": "r²SCAN", "program": "dft", "energy_above_hull_meV_per_atom": 0, "magnetic_order": "none"}, "notes_on_the_results": {"notes": ["The zone's boundary is listed only where a wave doubles the cell. The softest mode there has 28% of its kinetic energy on Cu, 27% on Ta, 22% on Se and 19% on Te. Cu moves furthest."]}, "run_times": {"this_property": ["r²SCAN single point, 29 runs (8 atoms, 128 k-points): 27 to 51 s each on 4 vCPUs (AMD EPYC), summing to 17 min.", "r²SCAN single point, 92 runs (16 atoms): from 11 s to 66 s (both of those: 64 k-points) on 16 vCPUs, summing to 30 min.", "r²SCAN DFPT permittivity and Born charges with their ground state (8 atoms, 96 k-points, further k-points of its own for the field's response): 30 s on 16 vCPUs (AMD EPYC).", "phonopy, phonon spectrum and thermal properties from given force constants (8 atoms): 2 s on 4 vCPUs (AMD EPYC).", "phonopy, phonon density of states from given force constants (8 atoms): 2 s on 4 vCPUs (AMD EPYC).", "phonopy, phonon dispersion from given force constants (8 atoms): 1 s on 4 vCPUs (AMD EPYC).", "Together these used 9.2 vCPU-hours."]}}